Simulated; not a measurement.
{"formula": "Sr2Ga3Al", "space_group": "P-6m2", "property": "orbital make-up of the electronic states", "method": {"name": "r²SCAN, with Löwdin's projections of the states", "program": "our DFT code", "known_error": "In our tests on 61 crystals, our DFT code and VASP agreed within 0.05 eV on a centre and 1 point on a share nine times in ten, but another choice of orbitals often changes a share by 10 to 60% of itself, and typically moves a centre by 0.1 eV, or by 0.3 for an early metal's d and 0.7 for a metal's p."}, "notes": ["Our DFT code projects the states on free atoms' orbitals, made orthogonal by Löwdin's method, and our own script averages over energy, so counts and shares are approximate.", "A shell's centre is the mean energy of the middle 80% of its filled states, over all its element's atoms, and its marks are the means around their 10% and 90% points. Its count includes its share of the bonds, so a formally empty shell has one too.", "Energies are from the Fermi level, and states are counted down to −17 eV. A shell may have gaps between its marks, so its centre is a mean and needn't be a level. Weight in a distant band can pull a mark far out, and the centre too.", "Densities of states are of both spins, and are converged to about 5%, except beside narrow peaks and in dips. Those at the Fermi level are averaged over about 0.1 eV, so beside a steep edge they take in its tail.", "The rest of the states lies in shells that aren't named, such as most elements' outer s, or in no orbital, as between the atoms. Most metals' empty p shells aren't projected on, so their neighbours' counts and shares take in part of that weight.", "The empty d shell of Sr is projected on for the shares, and not for the counts.", "The d shell of Sr is wide enough to take in part of the neighbours' states, so its weight at the Fermi level can be too high."], "structure": {"cell": {"a": 4.351, "c": 9.605}, "sites": [["Sr", "2g", 0, 0, 0.2471], ["Ga", "1c", "1/3", "2/3", 0], ["Ga", "1d", "1/3", "2/3", 0.5], ["Ga", "1e", "2/3", "1/3", 0], ["Al", "1f", "2/3", "1/3", 0.5]], "relaxed_in": "r²SCAN", "starting_structure": "a calculated one from the Materials Project"}, "values": {"filled_shells": {"Ga 4s": {"electrons_per_atom": 1.1, "centre_eV": -6.43, "lower_mark_eV": -8.4, "upper_mark_eV": -2.9}, "Ga 4p": {"electrons_per_atom": 2.7, "centre_eV": -2.0, "lower_mark_eV": -5.9, "upper_mark_eV": -0.4}, "Al 3p": {"electrons_per_atom": 2.5, "centre_eV": -2.11, "lower_mark_eV": -6.6, "upper_mark_eV": -0.4}}, "states_at_the_fermi_level_per_eV_per_atom": 0.41, "mean_states_per_eV_per_atom_in_ranges_from_the_fermi_level": {"−1.5 to 0 eV": 0.63, "−0.3 to 0 eV": 0.45, "0 to 0.3 eV": 0.38, "0 to 1.5 eV": 0.34}, "shares_at_the_fermi_level_percent": {"Ga 4p": 45, "Sr 4d": 34, "Al 3p": 18, "Ga 4s": 1, "the rest": 3}, "states_at_the_fermi_level_per_eV_per_atom_of_its_element": {"Sr 4d": 0.42, "Ga 4s": 0.005, "Ga 4p": 0.37, "Al 3p": 0.45}}, "ground_state": {"method": "r²SCAN", "program": "our DFT code", "energy_above_hull_meV_per_atom": 3, "magnetic_order": "none"}, "notes_on_the_results": {"notes": ["Within 1.5 eV of the Fermi level the density of states, per eV and atom and averaged over about 0.1 eV, is highest (0.79) at −0.80 eV. It stays above half of that from −2.18 to +0.13 eV, which reaches beyond those 1.5 eV. Within 1.5 eV of the Fermi level it is lowest (0.26) at +0.40 eV."]}, "run_times": {"this_property": ["Our DFT code, r²SCAN single point with density of states, 2 runs (6 atoms, 400 k-points, 2,023-point k-mesh for the density of states): 37 to 44 s each on 4 vCPUs (AMD EPYC).", "Of these, the runs added for the analysis of the shells (methods run: r²SCAN) used 2.9 vCPU-minutes.", "Of these, the runs added for the analysis of the Fermi level (methods run: r²SCAN) used 2.5 vCPU-minutes.", "A calculation may also rest on runs that weren't added for it."]}}